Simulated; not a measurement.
{"formula": "BaAg2SbTe4", "space_group": "I222", "property": "electric field gradients and quadrupole couplings", "method": {"name": "r²SCAN+rVV10", "program": "dft", "known_error": "In our tests on 74 crystals, 83 quadrupole couplings of various elements lay typically 10% from the measured ones, and within 25% four times in five, though small ones can be far off."}, "notes": ["The gradients are for atoms at rest. Vzz is the tensor's principal value of largest size. A coupling is the size of eQVzz/h, for the isotope's tabulated quadrupole moment Q (Stone, IAEA, INDC(NDS)-0833, 2021).", "Spin–orbit coupling is left out, which can move the gradients at and beside Sb and Te. In our tests it moved some heavy elements' by next to nothing, and Bi's in Bi₂Se₃ by over half."], "caution": "Some of these results are doubtful; see the notes after them.", "values": {"sites": {"Ag": {"Vzz_1e21_V_per_m2": -11.8, "asymmetry": 0.28}, "Ba": {"Vzz_1e21_V_per_m2": -1.85, "asymmetry": 0.38, "isotope": "137Ba", "quadrupole_coupling_size_MHz": 10.6, "highest_NQR_line_MHz": 5.41}, "Sb": {"Vzz_1e21_V_per_m2": 1.34, "asymmetry": 0.23, "Vzz_axis": "along c", "isotope": "121Sb", "quadrupole_coupling_size_MHz": 17.5, "highest_NQR_line_MHz": 5.21}, "Te": {"Vzz_1e21_V_per_m2": 42.5, "asymmetry": 0.88}}}, "structure": {"cell": {"a": 7.587, "b": 8.058, "c": 8.777}, "sites": [["Ag", "4i", 0, 0, 0.3331], ["Ba", "2b", 0.5, 0, 0], ["Sb", "2d", 0, 0.5, 0], ["Te", "8k", 0.217, 0.2927, 0.1883]], "relaxed_in": "r²SCAN+rVV10", "starting_structure": "a calculated one from the Alexandria database"}, "ground_state": {"method": "r²SCAN+rVV10", "program": "dft", "energy_above_hull_meV_per_atom": 119, "magnetic_order": "none"}, "notes_on_the_results": {"notes": ["By Löwdin's projections, Sb's p orbital along the axis of Vzz holds 0.91 electrons, and the two across it 0.93 each on average. These counts move charge from anions to cations, so they compare only between sites with like neighbours, and to about 0.03 electron. In our tests an imbalance of under 0.2 electron followed the gradient poorly.", "At Ag, Ba and Te, a coarser mesh of k-points may change the gradient by up to a quarter, or by 0.04 × 10²¹ V/m² where it is small.", "Where the asymmetry is near 1, Vzz's sign and axis say little."]}, "run_times": {"this_property": ["r²SCAN+rVV10 single point with electric field gradients, 2 runs (8 atoms): 34 s (9×9×9 k-mesh) and 79 s (1,536 k-points) on 16 vCPUs (Intel Xeon).", "r²SCAN+rVV10 single point (8 atoms, 7×7×7 k-mesh): 20 s on 16 vCPUs (AMD EPYC).", "Together these used 35 vCPU-minutes."]}}